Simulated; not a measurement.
{"formula": "HfZr3Ir2", "space_group": "Pmc2_1", "property": "orbital make-up of the electronic states", "method": {"name": "r²SCAN, with Löwdin's projections of the states", "program": "our DFT code", "known_error": "In our tests on 61 crystals, our DFT code and VASP agreed within 0.05 eV on a centre and 1 point on a share nine times in ten, but another choice of orbitals often changes a share by 10 to 60% of itself, and typically moves a centre by 0.1 eV, or by 0.3 for an early metal's d and 0.7 for a metal's p."}, "notes": ["Our DFT code projects the states on free atoms' orbitals, made orthogonal by Löwdin's method, and our own script averages over energy, so counts and shares are approximate.", "A shell's centre is the mean energy of the middle 80% of its filled states, over all its element's atoms, and its marks are the means around their 10% and 90% points. Its count includes its share of the bonds, so a formally empty shell has one too.", "Energies are from the Fermi level, and states are counted down to −12 eV, or −17 for Hf 5d and Zr 4d. A shell may have gaps between its marks, so its centre is a mean and needn't be a level. Weight in a distant band can pull a mark far out, and the centre too.", "Densities of states are of both spins, and are converged to about 5%, except beside narrow peaks and in dips. Those at the Fermi level are averaged over about 0.1 eV, so beside a steep edge they take in its tail.", "The rest of the states lies in shells that aren't named, such as most elements' outer s, or in no orbital, as between the atoms. Most metals' empty p shells aren't projected on, so their neighbours' counts and shares take in part of that weight.", "These states are calculated without spin–orbit coupling, which would split Hf 5d and Ir 5d."], "structure": {"cell": {"a": 4.503, "b": 8.203, "c": 6.622}, "sites": [["Hf", "2a", 0, 0.0762, 0], ["Zr", "2a", 0, 0.3347, 0.3562], ["Zr", "2b", 0.5, 0.164, 0.6575], ["Zr", "2b", 0.5, 0.4218, 0.0141], ["Ir", "2a", 0, 0.3347, 0.7632], ["Ir", "2b", 0.5, 0.1614, 0.2503]], "relaxed_in": "r²SCAN", "starting_structure": "a calculated one from the Alexandria database"}, "values": {"filled_shells": {"Hf 5d": {"electrons_per_atom": 2.9, "centre_eV": -2.35, "lower_mark_eV": -4.5, "upper_mark_eV": -0.4}, "Zr 4d": {"electrons_per_atom": 3.0, "centre_eV": -2.37, "lower_mark_eV": -4.4, "upper_mark_eV": -0.4}, "Ir 5d": {"electrons_per_atom": 7.9, "centre_eV": -3.36, "lower_mark_eV": -4.2, "upper_mark_eV": -2.3}}, "states_at_the_fermi_level_per_eV_per_atom": 0.73, "mean_states_per_eV_per_atom_in_ranges_from_the_fermi_level": {"−1.5 to 0 eV": 0.76, "−0.3 to 0 eV": 0.71, "0 to 0.3 eV": 0.62, "0 to 1.5 eV": 0.96}, "shares_at_the_fermi_level_percent": {"Zr 4d": 53, "Hf 5d": 16, "Ir 5d": 12, "the rest": 20}, "states_at_the_fermi_level_per_eV_per_atom_of_its_element": {"Hf 5d": 0.69, "Zr 4d": 0.77, "Ir 5d": 0.25}}, "ground_state": {"method": "r²SCAN", "program": "our DFT code", "energy_above_hull_meV_per_atom": 24, "magnetic_order": "none"}, "notes_on_the_results": {"notes": ["Within 1.5 eV of the Fermi level the density of states, per eV and atom and averaged over about 0.1 eV, is highest (1.46) at +1.40 eV. Within 1.5 eV of the Fermi level it is lowest (0.45) at +0.40 eV."]}, "run_times": {"this_property": ["Our DFT code, r²SCAN single point with density of states (12 atoms, 240 k-points, 1,200-point k-mesh for the density of states): 91 s on 16 vCPUs (AMD EPYC)."]}}